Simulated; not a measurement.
{"series": "Ions by the loss of L from InF3L (L neutral), in the gas", "what_changes": "the ligand L", "about": "These values are gathered from the members' own records, and the series may have further members that aren't given here. A pair of members is compared in the methods that have both. The methods disagree on it if two put it in opposite orders, each by more than any stated margin, and it's otherwise too close to tell if one is within that margin. Signs are counted likewise. A percentage is null where the mean size is within the margin. Agreement between methods doesn't show that they're right.", "quantities": [{"quantity": "the threshold at 0 K of dissociative ionisation, in eV", "methods_and_checks": ["A threshold is the least energy that an electron has to bring for the parts at rest, with no barrier or resonance calculated, and a negative one means that the step gives out energy. Single points in PySCF, in a triple-zeta basis with diffuse functions (quadruple zeta for CCSD(T)), on ωB97X-D3(BJ) structures, with a shared spin–orbit shift and, unless the value is vertical, zero-point energy. A member may never have been made. Each ion has the lowest form that any start reached. Other isomers weren't searched for, and may lie lower. The check that follows covers only the members that are marked as within it. On 16 measured thresholds of dissociative ionisation (of halomethanes, three hydrides and three carbonyls), ωB97M-V is off by a mean of 0.25 eV (2.1%), which passes the limit of 3% that was set beforehand, as do its trends."], "members": [{"member": "e⁻ + InF3(C2H4) → InF3⁺ + C2H4 + 2 e⁻ (L = C2H4, ethylene)", "ωB97M-V": 13.71, "PBE0-D3(BJ)": 13.52, "r²SCAN-D4": 13.37, "B2GP-PLYP-D3(BJ)": 13.95, "CCSD(T)": 13.99}, {"member": "e⁻ + InF3(CO) → InF3⁺ + CO + 2 e⁻ (L = CO, carbonyl)", "ωB97M-V": 13.4, "PBE0-D3(BJ)": 13.25, "r²SCAN-D4": 13.08, "B2GP-PLYP-D3(BJ)": 13.67, "CCSD(T)": 13.73}, {"member": "e⁻ + InF3(PMe3) → InF3⁺ + PMe3 + 2 e⁻ (L = PMe3, trimethylphosphine)", "ωB97M-V": 14.54, "PBE0-D3(BJ)": 14.47, "r²SCAN-D4": 14.25, "B2GP-PLYP-D3(BJ)": 14.91}, {"member": "e⁻ + InF3(NHMe2) → InF3⁺ + HNMe2 + 2 e⁻ (L = NHMe2, dimethylamine)", "note": "ωB97M-V is 0.37 eV from CCSD(T) for this value, so the main value is unsure.", "ωB97M-V": 14.6, "PBE0-D3(BJ)": 14.39, "r²SCAN-D4": 14.23, "B2GP-PLYP-D3(BJ)": 14.89, "CCSD(T)": 14.96}, {"member": "e⁻ + InF3(py) → InF3⁺ + pyridine + 2 e⁻ (L = py, pyridine)", "ωB97M-V": 14.53, "PBE0-D3(BJ)": 14.33, "r²SCAN-D4": 14.17, "B2GP-PLYP-D3(BJ)": 14.83}, {"member": "e⁻ + InF3(NCMe) → InF3⁺ + MeCN + 2 e⁻ (L = NCMe, acetonitrile)", "ωB97M-V": 14.06, "PBE0-D3(BJ)": 13.87, "r²SCAN-D4": 13.7, "B2GP-PLYP-D3(BJ)": 14.33, "CCSD(T)": 14.38}, {"member": "e⁻ + InF3(OMe2) → InF3⁺ + Me2O + 2 e⁻ (L = OMe2, dimethyl ether)", "note": "ωB97M-V is 0.36 eV from CCSD(T) for this value, so the main value is unsure.", "ωB97M-V": 14.13, "PBE0-D3(BJ)": 13.88, "r²SCAN-D4": 13.76, "B2GP-PLYP-D3(BJ)": 14.4, "CCSD(T)": 14.49}, {"member": "e⁻ + InF3(thf) → InF3⁺ + THF + 2 e⁻ (L = thf, tetrahydrofuran)", "ωB97M-V": 14.28, "PBE0-D3(BJ)": 14.04, "r²SCAN-D4": 13.9, "B2GP-PLYP-D3(BJ)": 14.56}, {"member": "e⁻ + InF3(SMe2) → InF3⁺ + Me2S + 2 e⁻ (L = SMe2, dimethyl sulfide)", "ωB97M-V": 14.23, "PBE0-D3(BJ)": 14.08, "r²SCAN-D4": 13.92, "B2GP-PLYP-D3(BJ)": 14.53, "CCSD(T)": 14.54}], "agreement": {"margin": 0.05, "all methods": {"on_each_member's_sign": {"agree": 9, "disagree": 0}, "on_each_pair's_order": {"agree": 31, "disagree": 1, "too_close_to_tell": 4}}, "PBE0-D3(BJ) against ωB97M-V": {"on_each_member's_sign": {"agree": 9, "disagree": 0}, "on_each_pair's_order": {"agree": 32, "disagree": 1, "too_close_to_tell": 3}, "mean_difference": -0.183, "mean_absolute_difference_as_percent_of_the_mean_size": 1.3, "mean_absolute_difference_in_changes_between_members_as_percent_of_their_mean_size": 13.4}, "r²SCAN-D4 against ωB97M-V": {"on_each_member's_sign": {"agree": 9, "disagree": 0}, "on_each_pair's_order": {"agree": 33, "disagree": 0, "too_close_to_tell": 3}, "mean_difference": -0.344, "mean_absolute_difference_as_percent_of_the_mean_size": 2.4, "mean_absolute_difference_in_changes_between_members_as_percent_of_their_mean_size": 7.9}, "B2GP-PLYP-D3(BJ) against ωB97M-V": {"on_each_member's_sign": {"agree": 9, "disagree": 0}, "on_each_pair's_order": {"agree": 33, "disagree": 0, "too_close_to_tell": 3}, "mean_difference": 0.288, "mean_absolute_difference_as_percent_of_the_mean_size": 2.0, "mean_absolute_difference_in_changes_between_members_as_percent_of_their_mean_size": 8.2}, "CCSD(T) against ωB97M-V": {"on_each_member's_sign": {"agree": 6, "disagree": 0}, "on_each_pair's_order": {"agree": 14, "disagree": 0, "too_close_to_tell": 1}, "mean_difference": 0.327, "mean_absolute_difference_as_percent_of_the_mean_size": 2.3, "mean_absolute_difference_in_changes_between_members_as_percent_of_their_mean_size": 7.3}}}, {"quantity": "the threshold at 0 K of dissociative attachment, with the electron on what remains, in eV", "methods_and_checks": ["A threshold is the least energy that an electron has to bring for the parts at rest, with no barrier or resonance calculated, and a negative one means that the step gives out energy. Single points in PySCF, in a triple-zeta basis with diffuse functions (quadruple zeta for CCSD(T)), on ωB97X-D3(BJ) structures, with a shared spin–orbit shift and, unless the value is vertical, zero-point energy. A member may never have been made. Each ion has the lowest form that any start reached. Other isomers weren't searched for, and may lie lower. Thresholds of attachment aren't checked against measurements."], "members": [{"member": "e⁻ + InF3(C2H4) → InF3⁻ + C2H4 (L = C2H4, ethylene)", "ωB97M-V": -1.7, "PBE0-D3(BJ)": -1.73, "r²SCAN-D4": -1.76, "B2GP-PLYP-D3(BJ)": -1.71, "CCSD(T)": -1.7}, {"member": "e⁻ + InF3(CO) → InF3⁻ + CO (L = CO, carbonyl)", "ωB97M-V": -2.01, "PBE0-D3(BJ)": -2.01, "r²SCAN-D4": -2.05, "B2GP-PLYP-D3(BJ)": -1.98, "CCSD(T)": -1.96}, {"member": "e⁻ + InF3(PMe3) → InF3⁻ + PMe3 (L = PMe3, trimethylphosphine)", "ωB97M-V": -0.86, "PBE0-D3(BJ)": -0.79, "r²SCAN-D4": -0.88, "B2GP-PLYP-D3(BJ)": -0.75}, {"member": "e⁻ + InF3(NHMe2) → InF3⁻ + HNMe2 (L = NHMe2, dimethylamine)", "ωB97M-V": -0.81, "PBE0-D3(BJ)": -0.87, "r²SCAN-D4": -0.89, "B2GP-PLYP-D3(BJ)": -0.77, "CCSD(T)": -0.73}, {"member": "e⁻ + InF3(py) → InF3⁻ + pyridine (L = py, pyridine)", "ωB97M-V": -0.88, "PBE0-D3(BJ)": -0.92, "r²SCAN-D4": -0.95, "B2GP-PLYP-D3(BJ)": -0.82}, {"member": "e⁻ + InF3(NCMe) → InF3⁻ + MeCN (L = NCMe, acetonitrile)", "ωB97M-V": -1.35, "PBE0-D3(BJ)": -1.38, "r²SCAN-D4": -1.42, "B2GP-PLYP-D3(BJ)": -1.32, "CCSD(T)": -1.31}, {"member": "e⁻ + InF3(OMe2) → InF3⁻ + Me2O (L = OMe2, dimethyl ether)", "ωB97M-V": -1.28, "PBE0-D3(BJ)": -1.38, "r²SCAN-D4": -1.37, "B2GP-PLYP-D3(BJ)": -1.25, "CCSD(T)": -1.2}, {"member": "e⁻ + InF3(thf) → InF3⁻ + THF (L = thf, tetrahydrofuran)", "ωB97M-V": -1.13, "PBE0-D3(BJ)": -1.22, "r²SCAN-D4": -1.23, "B2GP-PLYP-D3(BJ)": -1.09}, {"member": "e⁻ + InF3(SMe2) → InF3⁻ + Me2S (L = SMe2, dimethyl sulfide)", "ωB97M-V": -1.18, "PBE0-D3(BJ)": -1.17, "r²SCAN-D4": -1.2, "B2GP-PLYP-D3(BJ)": -1.12, "CCSD(T)": -1.15}], "agreement": {"margin": 0.05, "all methods": {"on_each_member's_sign": {"agree": 9, "disagree": 0}, "on_each_pair's_order": {"agree": 30, "disagree": 0, "too_close_to_tell": 6}}, "PBE0-D3(BJ) against ωB97M-V": {"on_each_member's_sign": {"agree": 9, "disagree": 0}, "on_each_pair's_order": {"agree": 31, "disagree": 0, "too_close_to_tell": 5}, "mean_difference": -0.03, "mean_absolute_difference_as_percent_of_the_mean_size": 3.8, "mean_absolute_difference_in_changes_between_members_as_percent_of_their_mean_size": 13.2}, "r²SCAN-D4 against ωB97M-V": {"on_each_member's_sign": {"agree": 9, "disagree": 0}, "on_each_pair's_order": {"agree": 32, "disagree": 0, "too_close_to_tell": 4}, "mean_difference": -0.0611, "mean_absolute_difference_as_percent_of_the_mean_size": 4.9, "mean_absolute_difference_in_changes_between_members_as_percent_of_their_mean_size": 7.4}, "B2GP-PLYP-D3(BJ) against ωB97M-V": {"on_each_member's_sign": {"agree": 9, "disagree": 0}, "on_each_pair's_order": {"agree": 32, "disagree": 0, "too_close_to_tell": 4}, "mean_difference": 0.0433, "mean_absolute_difference_as_percent_of_the_mean_size": 3.7, "mean_absolute_difference_in_changes_between_members_as_percent_of_their_mean_size": 7.6}, "CCSD(T) against ωB97M-V": {"on_each_member's_sign": {"agree": 6, "disagree": 0}, "on_each_pair's_order": {"agree": 14, "disagree": 0, "too_close_to_tell": 1}, "mean_difference": 0.0467, "mean_absolute_difference_as_percent_of_the_mean_size": 3.4, "mean_absolute_difference_in_changes_between_members_as_percent_of_their_mean_size": 7.3}}}]}